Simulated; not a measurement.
{"formula": "Pd4SnSb12", "space_group": "Im-3", "property": "relaxed structure and formation energy", "method": {"name": "r²SCAN+rVV10", "program": "dft"}, "notes": ["A learned potential took the relaxation's first steps, and DFT finished it. No distortion of lower symmetry was looked for, except any that an order of spins or orbitals brings, so the crystal may be unstable against one.", "The values with spin–orbit coupling rest on a further run, with no atom moved. All the others leave it out.", "The hull is built from a list of measured and predicted phases of these elements, in the same method. Most of those were relaxed by a learned potential and then loosely by DFT, which in a few left the potential's cell as it was.", "In our tests the cohesive energies of 22 transition metals missed by 0.4 eV per atom on average, and a compound carries its elements' errors in proportion.", "The states at the Fermi level are averaged over about 0.1 eV.", "The formation energy is relative to fcc Pd (ferromagnetic in r²SCAN+rVV10, unlike the real metal; the moments lower that metal by about 10 meV per Pd atom), grey Sn and rhombohedral Sb.", "Our list of phases has no other structure of this formula, so none was compared."], "values": {"formation_energy_eV_per_atom": -0.182, "energy_above_hull_meV_per_atom": 69, "cohesive_energy_eV_per_atom": 3.41, "band_gap_eV": 0.0, "states_at_fermi_level_per_eV_per_atom": 0.47, "unenhanced_sommerfeld_coefficient_mJ_per_K2_per_mol_of_atoms": 1.1, "density_g_per_cm3": 7.79, "volume_Å3_per_atom": 25.14, "magnetic_order": "none", "formation_energy_with_spin_orbit_eV_per_atom": -0.179, "band_gap_with_spin_orbit_eV": 0.0, "states_at_fermi_level_with_spin_orbit_per_eV_per_atom": 0.46, "dimensions_of_bonding": 3, "is_polar": false, "nearest_neighbours_Å": {"Pd–Sb": 2.69, "Sn–Sb": 3.54}, "neighbours": {"Pd": "6 Sb at 2.69 Å [octahedron, angles 85 to 95°]", "Sn": "12 Sb at 3.54 Å [distorted icosahedron]", "Sb": "2 Pd at 2.69 Å, 2 Sb at 2.89 and 3.02 Å and 1 Sn at 3.54 Å"}, "lowest_mixture_of_other_formulas": [{"formula": "PdSb2", "space_group": "Pa-3", "share_of_atoms": 0.529, "formation_energy_eV_per_atom": -0.353, "structure_is_from": "the Materials Project"}, {"formula": "Sb", "share_of_atoms": 0.294}, {"formula": "PdSnSb", "space_group": "P2_1/c", "share_of_atoms": 0.176, "formation_energy_eV_per_atom": -0.365, "structure_is_by_analogy": true}], "energy_above_that_mixture_meV_per_atom": 69}, "structure": {"cell": {"a": 9.491}, "sites": [["Pd", "8c", 0.25, 0.25, 0.25], ["Sn", "2a", 0, 0, 0], ["Sb", "24g", 0, 0.1523, 0.3408]], "relaxed_in": "r²SCAN+rVV10", "before_relaxation": {"source": "a calculated one from the Alexandria database", "space_group": "Im-3", "cell": {"a": 9.593}, "sites": [["Pd", "8c", 0.25, 0.25, 0.25], ["Sn", "2a", 0, 0, 0], ["Sb", "24g", 0, 0.1533, 0.3405]]}}, "notes_on_the_results": {"notes": ["No moments survive from a start with parallel spins."], "on_the_method": {"known_error": "On compounds with a large volume per atom in our tests, it missed measured formation enthalpies by 0.06 eV per atom and volumes by 1.7% on average. Its competing phases and elements may have used any of our builds. Put on one zero, their energies agreed within 0.13 meV per atom in nine of ten, but about one magnetic run in fifty ended in another state."}}, "run_times": {"relaxation_and_ground_state": ["The learned potential PET-MAD, first guess at the structure, which DFT may not use (17 atoms): 9 s on 4 vCPUs (AMD EPYC).", "r²SCAN+rVV10 single point, 2 runs (17 atoms): 16 s (3×3×3 k-mesh, spin-polarised) and 17 s (5×5×5 k-mesh, light settings) on 4 vCPUs (Intel Xeon).", "r²SCAN+rVV10 single point (17 atoms, 5×5×5 k-mesh, spin-polarised, light settings): 12 s on 16 vCPUs (Intel Xeon).", "r²SCAN+rVV10 relaxation, 2 runs (17 atoms): 10 s (5×5×5 k-mesh, 5 steps) and 12 s (6×6×6 k-mesh, 4 steps) on 16 vCPUs (Intel Xeon).", "r²SCAN+rVV10 single point with band energies (17 atoms, 5×5×5 k-mesh, bands at 35 k-points): 13 s on 16 vCPUs (Intel Xeon).", "r²SCAN+rVV10 single point with density of states (17 atoms, 4×4×4 k-mesh, 8×8×8 k-mesh for the density of states): 24 s on 16 vCPUs (Intel Xeon).", "r²SCAN+rVV10+SOC single point with density of states (17 atoms, 4×4×4 k-mesh, 8×8×8 k-mesh for the density of states): 33 s on 16 vCPUs (Intel Xeon).", "Together these used 31 vCPU-minutes."]}}